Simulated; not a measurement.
{"formula": "K2Pt", "space_group": "Fm-3m", "property": "spin–orbit splittings at the band edges", "method": {"name": "r²SCAN with spin–orbit coupling", "program": "dft", "known_error": "In our tests on 11 semiconductors with no atom heavier than tellurium, r²SCAN's split-off energies were typically 5% under the measured ones (in Carrier and Wei, arXiv:cond-mat/0403409), while its gaps are usually too narrow, and its spin splittings have had only one test against measurement (Sakano et al., arXiv:1205.3005)."}, "notes": ["The bands, and so the gap, were made self-consistent with spin–orbit coupling, with no atom moved.", "The crystal has an inversion, which with time reversal keeps every level twofold, so no band's spins are split.", "The remaining notes are on the crystal's structure and ground state.", "In an intermetallic compound, boride, carbide or silicide of a transition metal, the gap in r²SCAN can be too wide as well as too narrow.", "With spin–orbit coupling a gap in r²SCAN is usually too narrow, so it needn't be nearer the real one than the gap without."], "values": {"r²SCAN_gap_without_the_coupling_eV": 1.57, "r²SCAN_gap_with_the_coupling_eV": 1.13, "valence_top_at": "X", "conduction_bottom_at": "L", "valence_spin_splitting_meV": 0, "valence_spin_splitting_coefficient_α_eV_Å": 0, "conduction_spin_splitting_meV": 0, "conduction_spin_splitting_coefficient_α_eV_Å": 0}, "structure": {"cell": {"a": 7.547}, "sites": [["K", "8c", 0.25, 0.25, 0.25], ["Pt", "4a", 0, 0, 0]], "relaxed_in": "r²SCAN", "starting_structure": "a calculated one from the Materials Project"}, "ground_state": {"method": "r²SCAN", "program": "dft", "energy_above_hull_meV_per_atom": 139, "magnetic_order": "none"}, "notes_on_the_results": {"notes": ["Without the coupling, the valence edge at X has three levels within 48 meV. With it, the second pair of levels there lies 175 meV lower than the first, and the third 241 meV lower. The closest fit to one threefold level has a split-off energy of 205 meV, with the reverse of the coupling's sign in p orbitals. That doesn't count as a value, since without the coupling another level lies only 259 meV beyond them, and may be among those pairs.", "Without the coupling, the conduction edge isn't a threefold level that lies clear of the other bands, so it gets no split-off energy.", "The remaining notes are on the crystal's structure and ground state.", "An estimate puts this formula's other structure higher. It rests on a stored DFT result in the DFT code's r²SCAN+rVV10, shifted by a fit to the scale of the DFT code's r²SCAN. Only the shift depends on a structure that a learned potential relaxed."]}, "run_times": {"this_property": ["r²SCAN+SOC single point with band energies (3 atoms, 5×5×5 k-mesh, with a search for the band edges over many further k-points): 9 s on 4 vCPUs (AMD EPYC)."]}}